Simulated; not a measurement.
{"formula": "TaV2", "space_group": "Fd-3m", "property": "the elastic constants, and the bulk, shear and Young's moduli", "method": {"name": "small strains, starting from the crystal as relaxed in revPBE", "program": "our DFT code", "run_in": "revPBE", "as_run": ["Our DFT code strained the relaxed crystal, in revPBE."], "in_general": "The cell is strained slightly along each independent direction, its atoms are relaxed, and the elastic constants are read from the stresses, in the ground state's own method and magnetic order. The moduli are Hill's means for a dense polycrystal at 0 K. They say how a perfect crystal gives at first, and nothing of when it yields or breaks. Our DFT code, VASP or ABINIT gives the forces and stresses, and our own scripts fit the constants to them. Outside our DFT code they also relax the atoms, and they correct VASP's stress for its cutoff."}, "notes": ["Our DFT code strained the relaxed crystal, in revPBE."], "values": {"bulk_modulus_in_GPa": 190, "shear_modulus_in_GPa": 33, "Young's_modulus_in_GPa": 94}, "structure": {"origin_choice": 2, "cell": {"a": 7.166}, "sites": [["Ta", "8a", 0.125, 0.125, 0.125], ["V", "16d", 0.5, 0.5, 0.5]], "relaxed_in": "revPBE", "starting_structure": "a measured one from the Crystallography Open Database"}, "notes_on_the_results": {"notes": ["Elastic constants in GPa (atoms relaxed under strains of about 2%): C₁₁ = 247, C₁₂ = 162, C₄₄ = 28.1.", "A polycrystal, by Hill's mean: bulk modulus 190 GPa, shear modulus 33.2 GPa, Young's modulus 94.3 GPa, Poisson's ratio 0.42."]}, "run_times": {"this_calculation": ["Our DFT code, revPBE relaxation in a fixed cell for the elastic constants, 2 runs (6 atoms, 14×14×14 k-mesh, 3 steps): 23 to 25 s each on 16 vCPUs (Intel Xeon)."]}}